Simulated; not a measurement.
{"formula": "CsNa2SbBr6", "space_group": "R3", "property": "relaxed structure and formation energy", "method": {"name": "r²SCAN+rVV10", "program": "dft"}, "notes": ["A learned potential took the relaxation's first steps, and DFT finished it. No distortion of lower symmetry was looked for, except any that an order of spins or orbitals brings, so the crystal may be unstable against one.", "The values with spin–orbit coupling rest on a further run, with no atom moved. All the others leave it out.", "The hull is built from a list of measured and predicted phases of these elements, in the same method. Most of those were relaxed by a learned potential and then loosely by DFT, which in a few left the potential's cell as it was.", "A label such as Na1 counts that element's sites, in the structure's order.", "The formation energy is relative to bcc Cs, bcc Na, rhombohedral Sb and solid Br₂.", "Our list of phases has no other structure of this formula, so none was compared.", "The gap of a halide in r²SCAN+rVV10 is typically 25 to 35% too narrow, by our tests.", "With spin–orbit coupling a gap in r²SCAN+rVV10 is usually too narrow, so it needn't be nearer the real one than the gap without."], "structure": {"cell": {"a": 7.545, "c": 20.467}, "sites": [["Cs", "3a", 0, 0, 0], ["Na", "3a", 0, 0, 0.2107], ["Na", "3a", 0, 0, 0.7391], ["Sb", "3a", 0, 0, 0.5473], ["Br", "9b", 0.0025, 0.3305, 0.4735], ["Br", "9b", 0.1254, 0.7797, 0.3005]], "relaxed_in": "r²SCAN+rVV10", "before_relaxation": {"source": "a calculated one from the Alexandria database", "space_group": "R3", "cell": {"a": 7.756, "c": 21.17}, "sites": [["Cs", "3a", 0, 0, 0], ["Na", "3a", 0, 0, 0.2035], ["Na", "3a", 0, 0, 0.7315], ["Sb", "3a", 0, 0, 0.5369], ["Br", "9b", 0.002, 0.3241, 0.4651], ["Br", "9b", 0.1157, 0.7614, 0.2878]]}}, "values": {"formation_energy_eV_per_atom": -1.379, "energy_above_hull_meV_per_atom": 59, "cohesive_energy_eV_per_atom": 2.85, "band_gap_eV": 3.42, "gap_is_direct": true, "least_direct_gap_eV": 3.42, "density_g_per_cm3": 3.85, "volume_Å3_per_atom": 33.63, "magnetic_order": "none", "formation_energy_with_spin_orbit_eV_per_atom": -1.373, "band_gap_with_spin_orbit_eV": 3.11, "least_direct_gap_with_spin_orbit_eV": 3.11, "dimensions_of_bonding": 3, "is_polar": true, "nearest_neighbours_Å": {"Sb–Br": 2.77, "Na–Br": 2.87, "Cs–Br": 3.48}, "neighbours": {"Cs": "9 Br (3 at 3.48, 3 at 3.83 and 3 at 4.19 Å) [3 more Br at 4.69 Å]", "Na1": "6 Br at 2.93 Å [NaBr₆ octahedron, angles 77 to 102°]", "Na2": "6 Br (3 at 2.87 and 3 at 3.03 Å) [NaBr₆ octahedron, angles 75 to 104°]", "Sb": "6 Br (3 at 2.77 and 3 at 2.91 Å) [SbBr₆ octahedron, angles 80 to 103°]", "Br1": "2 Na at 2.87 and 2.93 Å, 1 Sb at 2.91 Å and 1 Cs at 3.83 Å", "Br2": "1 Sb at 2.77 Å, 2 Na at 2.93 and 3.03 Å and 2 Cs at 3.48 and 4.19 Å"}, "shortest_distances_of_other_pairs_Å": {"Na–Sb": 3.92}, "lowest_mixture_of_other_formulas": [{"formula": "NaBr", "space_group": "Fm-3m", "share_of_atoms": 0.4, "formation_energy_eV_per_atom": -1.8, "structure_is_from": "the Materials Project"}, {"formula": "Cs3Sb2Br9", "space_group": "P-3m1", "share_of_atoms": 0.35, "formation_energy_eV_per_atom": -1.349, "structure_is_from": "the Materials Project"}, {"formula": "CsSb2Br7", "space_group": "P-1", "share_of_atoms": 0.25, "formation_energy_eV_per_atom": -0.985, "structure_is_by_analogy": true}], "energy_above_that_mixture_meV_per_atom": 59}, "notes_on_the_results": {"notes": ["Through its 6 Br, Na1 shares edges with 3 Sb, and corners with 6 Na (Na–Br–Na 127 to 165°). Through its 6 Br, Na2 shares a face with 1 Sb, and corners with 6 Na (Na–Br–Na 127 to 165°) and 3 Sb. Through its 6 Br, Sb shares a face with 1 Na, edges with 3 Na, and corners with 3 Na. That count leaves out Cs.", "No moments survive from a start with parallel spins.", "The band gap is direct, at a point near k = (0.4, −0.29, 0.17). Here k is in the reciprocal axes of the conventional cell."], "on_the_method": {"known_error": "On compounds with a large volume per atom in our tests, it missed measured formation enthalpies by 0.06 eV per atom and volumes by 1.7% on average. Its competing phases and elements may have used any of our builds. Put on one zero, their energies agreed within 0.13 meV per atom in nine of ten, but about one magnetic run in fifty ended in another state."}}, "run_times": {"relaxation_and_ground_state": ["The learned potential PET-MAD, first guess at the structure, which DFT may not use (10 atoms): 10 s on 4 vCPUs (AMD EPYC).", "r²SCAN+rVV10 single point, 3 runs (10 atoms): from 10 s (25 k-points) to 24 s (3×3×3 k-mesh, spin-polarised) on 4 vCPUs (Intel Xeon), summing to 52 s.", "r²SCAN+rVV10 relaxation (10 atoms, 3×3×3 k-mesh, 8 steps): 33 s on 4 vCPUs (Intel Xeon).", "r²SCAN+rVV10 single point with band energies, 2 runs (10 atoms, 3×3×3 k-mesh): 4 s (bands at 52 k-points) and 8 s (bands at 45 k-points) on 16 vCPUs.", "r²SCAN+rVV10 single point with band energies (10 atoms, 3×3×3 k-mesh, bands at 34 k-points): 21 s on 4 vCPUs (Intel Xeon).", "r²SCAN+rVV10+SOC single point with band energies, 2 runs (10 atoms, 25 k-points): 6 s (with a search for the band edges over many further k-points) and 11 s (bands at 11 k-points) on 16 vCPUs.", "Together these used 15 vCPU-minutes."]}}